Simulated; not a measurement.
{"formula": "Mg3Hf2TiN6", "space_group": "C2/m", "property": "elastic stiffness", "method": {"name": "r²SCAN, from the stresses under strains of about 1% with the atoms relaxed, at 0 K", "program": "dft", "known_error": "In our tests of r²SCAN on semiconductors and insulators without moments, the bulk modulus was typically 6% from the measured one (167 crystals), and the shear modulus 4%, mostly too high (57)."}, "notes": ["The constants are the independent ones, in Voigt's notation, with x along a and y in the plane of a and b.", "The first three moduli are a polycrystal's, as Hill's means of Reuss's and Voigt's bounds, and they give the sound speeds and the Debye temperature. The hydrostatic bulk modulus is a single crystal's, in the limit of zero pressure. The minimum conductivity is Cahill's estimate of what vibrations alone would carry in the same solid fully disordered, at high temperature, and isn't the crystal's.", "An elastically stable crystal can still have unstable vibrations.", "The values leave out spin–orbit coupling."], "values": {"bulk_modulus_GPa": 201, "shear_modulus_GPa": 150, "young_modulus_GPa": 361, "poisson_ratio": 0.2, "elastically_stable": true, "elastic_constants_GPa": {"C11": 334, "C12": 109, "C13": 134, "C22": 477, "C23": 57.7, "C33": 409, "C44": 126, "C55": 179, "C66": 177, "C15": -7.4, "C25": 19.1, "C35": 39.4, "C46": 39.6}, "density_g_per_cm3": 7.23, "hydrostatic_bulk_modulus_GPa": 200, "bulk_modulus_bounds_GPa": [200, 202], "shear_modulus_bounds_GPa": [143, 158], "universal_anisotropy_index": 0.5, "bulk_over_shear_modulus": 1.34, "young_moduli_along_x_y_z_GPa": [270, 438, 345], "linear_compressibilities_along_x_y_z_per_TPa": [1.82, 1.49, 1.68], "longitudinal_sound_speed_km_per_s": 7.46, "transverse_sound_speed_km_per_s": 4.56, "mean_sound_speed_km_per_s": 5.04, "debye_temperature_K": 680, "minimum_lattice_thermal_conductivity_W_per_m_K": 1.9}, "structure": {"cell": {"a": 13.595, "b": 3.129, "c": 6.229, "beta": 102.96}, "sites": [["Mg", "2a", 0, 0, 0], ["Mg", "4i", 0.3371, 0, 0.6676], ["Hf", "4i", 0.3352, 0, 0.172], ["Ti", "2c", 0, 0, 0.5], ["N", "4i", 0.1592, 0, 0.5844], ["N", "4i", 0.1681, 0, 0.0772], ["N", "4i", 0.498, 0, 0.2674]], "relaxed_in": "r²SCAN", "starting_structure": "a calculated one from the Alexandria database"}, "ground_state": {"method": "r²SCAN", "program": "dft", "energy_above_hull_meV_per_atom": 25, "magnetic_order": "none"}, "notes_on_the_results": {"notes": ["The remaining notes are on the crystal's structure and ground state.", "At its size, the gap in r²SCAN is typically 20 to 40% too narrow, by our tests, and can be under half the real one."]}, "run_times": {"this_property": ["r²SCAN relaxation in a fixed cell for the elastic constants, 8 runs (12 atoms, 162 k-points): from 13 s (4 steps) to 20 s (5 steps) on 16 vCPUs (AMD EPYC), summing to 2.0 min."]}}